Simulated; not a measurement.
{"formula": "Ba4Mn3O7(BO3)", "space_group": "Amm2", "property": "dielectric response", "method": {"name": "r²SCAN+U (U = 1.7 eV on Mn) finite displacements for the vibrations and the Born charges, by forces and Berry phases, and HSE06 perturbation theory for the electronic permittivity, at 0 K, in its magnetic order", "program": "dft", "known_error": "In our tests of this method on magnetic insulators in which HSE06 gave a value, most of them with a U, the electronic permittivity was typically 5% from the measured one (12 crystals, whose mean errors reached 10%), and the static one typically 7% (15, many measured at room temperature, whose mean errors reached 21%)."}, "notes": ["Perturbation theory here doesn't take r²SCAN with spin, so the electronic permittivity is HSE06's, on the same structure.", "The indices and the reflectance, at normal incidence, hold well below the gap and above the vibrations, and the polarisability is by Clausius and Mossotti's relation. A single permittivity is a mean over directions, and the single index and the reflectance follow from the mean electronic permittivity. The principal indices are listed lowest first, and the birefringence is their spread.", "Tensors have x along a and y in the plane of a and b, and a Born tensor is that of the atom at its site's listed position, with a row for each direction of the field. An element's sites are numbered in the structure's order.", "The listed frequencies are harmonic, at Γ and transverse, with each degenerate set given once. Stability away from Γ wasn't calculated.", "The static permittivity is for a cell that keeps its shape, so it leaves out any part from a piezoelectric strain.", "The remaining notes are on the crystal's structure and ground state.", "In our tests on oxides, the gap in r²SCAN with a U missed measured ones by 0.5 eV on average, and was about as often too wide as too narrow.", "r²SCAN+U can choose the wrong magnetic order, or give one to a crystal that really has none."], "caution": "Some of these results are doubtful; see the notes after them.", "structure": {"cell": {"a": 3.853, "b": 16.743, "c": 7.832}, "sites": [["Ba", "4d", 0, 0.1256, -0.001], ["Ba", "4d", 0, 0.1287, 0.5], ["Mn", "2b", 0.5, 0, 0.7552], ["Mn", "4e", 0.5, 0.2412, 0.7494], ["B", "2b", 0.5, 0, 0.2031], ["O", "2a", 0, 0, 0.7255], ["O", "2b", 0.5, 0, 0.025], ["O", "4d", 0, 0.2474, 0.249], ["O", "4e", 0.5, 0.0729, 0.2837], ["O", "4e", 0.5, 0.1158, 0.7454], ["O", "4e", 0.5, 0.2476, 0.9998]], "relaxed_in": "r²SCAN+U (U = 1.7 eV on Mn)", "starting_structure": "a guess, made by putting other elements into another crystal's structure, and relaxing or resizing it with learned potentials"}, "values": {"static_permittivity": 17.6, "electronic_permittivity": 4.4, "ionic_permittivity": 13.2, "refractive_index": 2.1, "principal_refractive_indices": [2.069, 2.085, 2.136], "birefringence": 0.068, "reflectance_below_the_gap": 0.125, "electronic_polarisability_Å3_per_formula_unit": 32.0, "static_permittivity_tensor": [[16.3, 0, 0], [0, 18.7, 0], [0, 0, 17.7]], "electronic_permittivity_tensor": [[4.56, 0, 0], [0, 4.28, 0], [0, 0, 4.35]], "born_charges_e": [{"site": "Ba1", "mean": 2.73, "tensor": [[2.78, 0, 0], [0, 2.86, 0.42], [0, 0.14, 2.55]]}, {"site": "Ba2", "mean": 2.72, "tensor": [[2.68, 0, 0], [0, 2.62, -0.41], [0, -0.19, 2.87]]}, {"site": "Mn1", "mean": 3.41, "tensor": [[4.34, 0, 0], [0, 4.12, 0], [0, 0, 1.76]]}, {"site": "Mn2", "mean": 4.11, "tensor": [[5.04, 0, 0], [0, 2.29, -0.01], [0, -0.08, 5.01]]}, {"site": "B", "mean": 2.1, "tensor": [[0.19, 0, 0], [0, 3.21, 0], [0, 0, 2.9]]}, {"site": "O1", "mean": -2.43, "tensor": [[-4.21, 0, 0], [0, -1.58, 0], [0, 0, -1.51]]}, {"site": "O2", "mean": -2.12, "tensor": [[-1.45, 0, 0], [0, -1.83, 0], [0, 0, -3.1]]}, {"site": "O3", "mean": -2.77, "tensor": [[-4.69, 0, 0], [0, -1.84, 0.01], [0, 0, -1.78]]}, {"site": "O4", "mean": -2.11, "tensor": [[-1.54, 0, 0], [0, -2.61, -0.64], [0, -0.59, -2.18]]}, {"site": "O5", "mean": -2.39, "tensor": [[-1.93, 0, 0], [0, -3.37, 0.1], [0, 0.08, -1.87]]}, {"site": "O6", "mean": -2.77, "tensor": [[-1.76, 0, 0], [0, -1.91, -0.87], [0, -0.31, -4.62]]}], "infrared_active_frequencies_cm-1": [56, 89, 93, 99, 101, 119, 134, 151, 154, 159, 160, 162, 165, 177, 193, 202, 205, 226, 227, 234, 252, 274, 280, 300, 308, 321, 322, 339, 360, 390, 408, 418, 466, 483, 490, 520, 526, 574, 585, 615, 750, 934, 1185, 1290], "permittivity_that_each_adds": [1.75, 0.06, 0.02, 0.0, 0.02, 0.2, 0.05, 0.03, 0.67, 0.45, 0.57, 0.0, 0.98, 0.59, 0.37, 0.63, 0.0, 0.06, 0.01, 0.32, 0.01, 0.0, 0.02, 1.83, 0.15, 1.08, 0.12, 0.79, 0.54, 0.22, 0.03, 0.1, 0.36, 0.2, 0.46, 0.32, 0.0, 0.0, 0.0, 0.01, 0.01, 0.0, 0.07, 0.07], "other_optical_frequencies_cm-1": [86, 94, 179, 221, 328, 334, 465], "highest_polar_longitudinal_frequency_cm-1": 1323}, "ground_state": {"method": "r²SCAN+U", "program": "dft", "energy_above_hull_meV_per_atom": 9, "magnetic_order": "antiferromagnetic"}, "notes_on_the_results": {"notes": ["Of the 13.2 that the ions add to the mean permittivity, 1.83 comes from the vibration at 300 cm⁻¹ (kinetic energy 69% O and 30% Mn), 1.75 from that at 56 cm⁻¹ (84% O) and 1.08 from that at 321 cm⁻¹ (74% O and 26% Mn). The polar vibrations' mean frequency, weighted by what each adds and taken over inverse squares, is 129 cm⁻¹.", "The lowest optical vibration's kinetic energy is 84% O, and the highest one's 74% B and 26% O.", "Where the gap without exact exchange is narrow or closed, as it is here, HSE06's electronic permittivity can be far off.", "Whether it has a gap depends on its magnetic state, since it is a metal in at least one other that was tried.", "For comparison, the crystal was relaxed again and calculated wholly in PBEsol, with a U of 3.9 eV on Mn. Its volume there is 1.8% smaller. Its gap on the k-mesh is then 1.00 eV. That gives a mean electronic permittivity of 5.41 and a static one of 19.5, with the lowest vibration at 49 cm⁻¹. That relaxation, and any run in PBEsol with phonons or Berry phases, count in this record's times, but not in its values."]}, "run_times": {"this_property": ["r²SCAN+U finite-difference Γ-point phonons with their ground state (36 atoms, 48 k-points, spin-polarised): 46 min on 16 vCPUs (Intel Xeon).", "r²SCAN+U single point with Berry-phase polarisation, 41 runs (36 atoms, 5×5×5 k-mesh, spin-polarised): 49 s to 5.7 min each on 16 vCPUs, summing to 2.0 h.", "HSE06 single point (36 atoms, 16 k-points, spin-polarised): 15 min on 16 vCPUs (Intel Xeon).", "HSE06 DFPT permittivity and Born charges with their ground state (36 atoms, 16 k-points, further k-points of its own for the field's response, spin-polarised): 21 min on 32 vCPUs (Intel Xeon).", "PBEsol+U single point, 2 runs (36 atoms, 3×3×3 k-mesh, spin-polarised): 33 to 50 s each on 4 vCPUs (AMD EPYC).", "PBEsol+U single point (36 atoms, 75 k-points, spin-polarised): 24 s on 16 vCPUs (AMD EPYC).", "PBEsol+U search for the lowest filling of the orbitals (36 atoms, 9 k-points, spin-polarised, light settings): 25 s on 4 vCPUs (AMD EPYC).", "PBEsol+U relaxation (36 atoms, 36 k-points, spin-polarised, 6 steps): 32 s on 16 vCPUs (AMD EPYC).", "PBEsol+U single point with band energies, 2 runs (36 atoms, 75 k-points, spin-polarised): 34 s (bands at 4 k-points) and 46 s (bands at 45 k-points) on 16 vCPUs (AMD EPYC).", "PBEsol+U DFPT Γ-point phonons, permittivity and Born charges with their ground state (36 atoms, 48 k-points, further k-points of its own for the field's response, spin-polarised): 11 min on 16 vCPUs (Intel Xeon).", "PBEsol+U DFPT Γ-point phonons with their ground state (36 atoms, 200 k-points, spin-polarised): 33 min on 16 vCPUs (Intel Xeon).", "Together these used 71 vCPU-hours."]}}